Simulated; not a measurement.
{"formula": "TbRuSi", "space_group": "Pnma", "property": "electron–phonon coupling and superconductivity", "method": {"name": "Harmonic phonons and their coupling to the electrons by linear response in r²SCAN, without spin–orbit coupling, and then the isotropic Eliashberg equations, with an assumed μ* of 0.13, the conventional value (arXiv:cond-mat/9604124), which we take at the phonons' root mean square energy", "program": "our DFT code", "known_error": "In our tests on 39 superconductors it gave 0.3 to 5.5 times the measured transition temperature, and typically 1.3 times, on 20 its λ was typically 1.5 times the value inferred from experiment, and a few metals that hardly superconduct, or don't, got transitions of up to 12 K, but no crystal in those tests has 4f moments."}, "notes": ["The mesh of phonons stands for a supercell 11 Å wide. The electrons' smearing of 0.4 eV, with which the phonons were calculated, can hide a weak charge-density wave. For the sums over the Fermi surface, the phonons and their coupling were interpolated onto a much denser mesh.", "With an eighth of the points on the mesh for the Fermi surface, λ comes out within 1%, and the transition within 0.1 K. The full mesh's density of states is within 3% of the converged one. The phonons' own mesh wasn't refined. At q = (0.5, 0, 0), q = (0.5, 0, 0.5), q = (0.5, 0.5, 0) and q = (0.5, 0.5, 0.5) in the reciprocal axes of the cell that is given, where a distortion would double the primitive cell, the phonons are merely interpolated, so an instability there could be missed.", "The 4f moments of Tb, which would break the pairs and could remove any transition, are left out.", "Our own script gets the gap at 0 K, which is Δ and not 2Δ, from the isotropic transition by Mitrović's fit, the coherence length from that gap, and the penetration depth from λ and the plasma energy, as means over directions for a crystal without defects.", "The remaining notes are on the crystal's structure and ground state.", "A real form can lie above another if it is made at high pressure or temperature. DFT can also misrank two forms, as r²SCAN puts rutile above anatase, and hcp Co above bcc.", "Tb is calculated as trivalent, with its 4f electrons held in the core, so their moment and levels are left out. Its PAW file is pslibrary's, regenerated with an added f projector that was set by agreement with VASP."], "caution": "Some of these results are doubtful; see the notes after them.", "values": {"electron_phonon_coupling_lambda": 0.57, "lambda_by_the_element_that_moves": {"Tb": 0.24, "Ru": 0.21, "Si": 0.12}, "three_lowest_branches_share_of_lambda_percent": 16, "most_strongly_coupled_share_of_the_zone_that_gives_half_of_lambda_percent": 45, "superconducting_temperature_without_4f_moments_K": 2.1, "superconducting_temperature_at_other_mu_star_without_4f_moments_K": {"0.10": 3.3, "0.16": 1.3}, "superconducting_temperature_anisotropic_without_4f_moments_K": 2.4, "superconducting_temperature_by_mcmillans_formula_without_4f_moments_K": 2.5, "superconducting_temperature_by_allen_and_dynes_formula_without_4f_moments_K": 2.5, "superconducting_gap_without_4f_moments_meV": 0.33, "gap_spread_without_4f_moments_percent": 27, "london_penetration_depth_without_4f_moments_nm": 85, "coherence_length_without_4f_moments_nm": 110, "sommerfeld_coefficient_with_phonon_enhancement_mJ_per_K2_per_mol_of_formula_units": 8.8, "states_of_both_spins_at_fermi_level_per_eV_per_atom": 0.8, "plasma_energy_eV": 2.9, "root_mean_square_fermi_speed_1e6_m_per_s": 0.27, "coupling_weighted_logarithmic_mean_phonon_energy_meV": 17, "coupling_weighted_root_mean_square_phonon_energy_meV": 22, "lambda_times_mean_square_phonon_energy_meV2": 260, "phonon_energy_below_which_half_of_lambda_lies_meV": 16, "highest_phonon_energy_meV": 45}, "structure": {"cell": {"a": 7.021, "b": 4.362, "c": 7}, "sites": [["Tb", "4c", 0.0181, 0.25, 0.1856], ["Ru", "4c", 0.3491, 0.25, 0.932], ["Si", "4c", 0.1929, 0.25, 0.6068]], "relaxed_in": "r²SCAN", "starting_structure": "a calculated one from the Materials Project"}, "ground_state": {"method": "r²SCAN", "program": "our DFT code", "energy_above_hull_meV_per_atom": 17, "magnetic_order_without_4f_moments": "none"}, "notes_on_the_results": {"notes": ["The density of states is averaged over much less than 0.1 eV, and a mean over that range differs from it.", "The anisotropic transition temperature is from equations that let the gap vary over the Fermi surface, and follow the density of states away from the Fermi level. At a quarter of that temperature, the middle 90% of the states at the Fermi level have gaps of 0.32 to 0.41 meV, a spread of 27% of their mean.", "The remaining notes are on the crystal's structure and ground state.", "The crystal lies 17 meV per atom above another structure of this formula, one built by analogy with a form of GdRuSi, in space group P4/nmm."]}, "run_times": {"this_property": ["Our DFT code, r²SCAN single point, 2 runs (12 atoms): 12 s (48 k-points) and 39 s (400 k-points) on 4 vCPUs (Intel Xeon).", "Our DFT code, r²SCAN relaxation (12 atoms, 180 k-points, 3 steps): 9 s on 16 vCPUs (Intel Xeon).", "Our DFT code, r²SCAN DFPT electron–phonon coupling with its ground state, Boltzmann resistivity and Eliashberg equations (12 atoms, 216 k-points, 8-point q-mesh, 4,096-point fine k- and q-mesh): 40 min on 60 vCPUs (AMD EPYC).", "Together these used 40 vCPU-hours."]}}